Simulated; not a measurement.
{"series": "Binding of NH₂OH, to give Ni(II) with n × hydroxylamine, at a net charge of +2", "what_changes": "the number of ligands, n", "about": "These values are gathered from the members' own records, and the series may have further members that aren't given here. A pair of members is compared in the methods that have both. The methods disagree on it if two put it in opposite orders, each by more than any stated margin, and it's otherwise too close to tell if one is within that margin. Signs are counted likewise. A percentage is null where the mean size is within the margin. Agreement between methods doesn't show that they're right.", "quantities": [{"quantity": "log₁₀ K of binding, with 12 outer waters", "methods_and_checks": ["Single points in def2-TZVPD and SMD water, with any CCSD(T) in a local approximation (DLPNO) and near its basis limit, on B3LYP-D4's structures and vibrations of the lowest forms that a learned potential proposed, at 25 °C. Any CCSD(T) has ωB97M-V's outer waters. All methods share their arrangements, which scatter by about 6 kJ/mol a solute, so small differences between members may be chance. Against 553 binding constants that were measured, or follow from measured constants, ωB97M-V's values with 12 outer waters were 2.5 powers of ten off on average (50% of their mean size), with a mean error of +1.8. The other methods' average misses were: PBE0-D3(BJ) 3.3, r²SCAN-D4 2.9, CCSD(T) 2.5 (on 131). Between like-charged cases that differ only in the ion or the ligand, the 2741 changes were off by 67% of their measured mean size, and 92% of the 1754 of a power of ten or more had the right sign. Within one oxidation state, the 2708 changes were off by 67% of their measured mean size, and 92% of the 1736 of a power of ten or more had the right sign. The check of ωB97M-V, whose marks were 2 powers of ten, 50% and 85%, was missed."], "members": [{"member": "n = 1", "note": "[Ni(H₂O)₆]²⁺ + NH₂OH ⇌ [Ni(NH₂OH)(H₂O)₅]²⁺ + H₂O.", "ωB97M-V": 3.4, "PBE0-D3(BJ)": 3.9, "r²SCAN-D4": 3.8}, {"member": "n = 2", "note": "[Ni(NH₂OH)(H₂O)₅]²⁺ + NH₂OH ⇌ [Ni(NH₂OH)₂(H₂O)₄]²⁺ + H₂O.", "ωB97M-V": 2.0, "PBE0-D3(BJ)": 3.1, "r²SCAN-D4": 2.6}, {"member": "n = 3", "note": "[Ni(NH₂OH)₂(H₂O)₄]²⁺ + NH₂OH ⇌ [Ni(NH₂OH)₃(H₂O)₃]²⁺ + H₂O.", "ωB97M-V": 3.5, "PBE0-D3(BJ)": 2.8, "r²SCAN-D4": 3.7}], "agreement": {"margin": 0.5, "all methods": {"on_each_member's_sign": {"agree": 3, "disagree": 0}, "on_each_pair's_order": {"agree": 1, "disagree": 0, "too_close_to_tell": 2}}, "PBE0-D3(BJ) against ωB97M-V": {"on_each_member's_sign": {"agree": 3, "disagree": 0}, "on_each_pair's_order": {"agree": 1, "disagree": 0, "too_close_to_tell": 2}, "mean_difference": 0.3, "mean_absolute_difference_as_percent_of_the_mean_size": 25.8, "mean_absolute_difference_in_changes_between_members_as_percent_of_their_mean_size": 120.0}, "r²SCAN-D4 against ωB97M-V": {"on_each_member's_sign": {"agree": 3, "disagree": 0}, "on_each_pair's_order": {"agree": 2, "disagree": 0, "too_close_to_tell": 1}, "mean_difference": 0.4, "mean_absolute_difference_as_percent_of_the_mean_size": 13.5, "mean_absolute_difference_in_changes_between_members_as_percent_of_their_mean_size": 26.7}}}, {"quantity": "log₁₀ K of binding, with no outer waters", "methods_and_checks": ["Single points in def2-TZVPD and SMD water, with any CCSD(T) in a local approximation (DLPNO) and near its basis limit, on B3LYP-D4's structures and vibrations of the lowest forms that a learned potential proposed, at 25 °C. Each species' form was chosen by ωB97M-V, allowing for outer waters, and so needn't be its lowest without them, or in another method. Against 553 binding constants that were measured, or follow from measured constants, ωB97M-V's values with no outer waters were 9.3 powers of ten off on average (185% of their mean size), with a mean error of +9.3. The other methods' average misses were: PBE0-D3(BJ) 10.0, r²SCAN-D4 10.1, LC-ωPBE-D3(BJ) 10.4, CCSD(T) 9.1 (on 188). Between like-charged cases that differ only in the ion or the ligand, the 2741 changes were off by 121% of their measured mean size, and 93% of the 1754 of a power of ten or more had the right sign. Within one oxidation state, the 2708 changes were off by 120% of their measured mean size, and 93% of the 1736 of a power of ten or more had the right sign. The check of ωB97M-V, whose marks were 2 powers of ten, 50% and 85%, was missed."], "members": [{"member": "n = 1", "note": "[Ni(H₂O)₆]²⁺ + NH₂OH ⇌ [Ni(NH₂OH)(H₂O)₅]²⁺ + H₂O.", "ωB97M-V": 3.2, "PBE0-D3(BJ)": 3.8, "r²SCAN-D4": 3.9, "LC-ωPBE-D3(BJ)": 4.1}, {"member": "n = 2", "note": "[Ni(NH₂OH)(H₂O)₅]²⁺ + NH₂OH ⇌ [Ni(NH₂OH)₂(H₂O)₄]²⁺ + H₂O.", "ωB97M-V": 2.6, "PBE0-D3(BJ)": 3.0, "r²SCAN-D4": 3.2, "LC-ωPBE-D3(BJ)": 3.3}, {"member": "n = 3", "note": "[Ni(NH₂OH)₂(H₂O)₄]²⁺ + NH₂OH ⇌ [Ni(NH₂OH)₃(H₂O)₃]²⁺ + H₂O.", "ωB97M-V": 2.6, "PBE0-D3(BJ)": 3.0, "r²SCAN-D4": 3.2, "LC-ωPBE-D3(BJ)": 3.4}], "agreement": {"margin": 0.5, "all methods": {"on_each_member's_sign": {"agree": 3, "disagree": 0}, "on_each_pair's_order": {"agree": 2, "disagree": 0, "too_close_to_tell": 1}}, "PBE0-D3(BJ) against ωB97M-V": {"on_each_member's_sign": {"agree": 3, "disagree": 0}, "on_each_pair's_order": {"agree": 2, "disagree": 0, "too_close_to_tell": 1}, "mean_difference": 0.467, "mean_absolute_difference_as_percent_of_the_mean_size": 16.7, "mean_absolute_difference_in_changes_between_members_as_percent_of_their_mean_size": null}, "r²SCAN-D4 against ωB97M-V": {"on_each_member's_sign": {"agree": 3, "disagree": 0}, "on_each_pair's_order": {"agree": 2, "disagree": 0, "too_close_to_tell": 1}, "mean_difference": 0.633, "mean_absolute_difference_as_percent_of_the_mean_size": 22.6, "mean_absolute_difference_in_changes_between_members_as_percent_of_their_mean_size": null}, "LC-ωPBE-D3(BJ) against ωB97M-V": {"on_each_member's_sign": {"agree": 3, "disagree": 0}, "on_each_pair's_order": {"agree": 2, "disagree": 0, "too_close_to_tell": 1}, "mean_difference": 0.8, "mean_absolute_difference_as_percent_of_the_mean_size": 28.6, "mean_absolute_difference_in_changes_between_members_as_percent_of_their_mean_size": null}}}, {"quantity": "the product's shortest bond from the centre to that ligand, in Å", "methods_and_checks": ["B3LYP-D4 in C-PCM water, with no outer waters. Each species' form was chosen by ωB97M-V, allowing for outer waters, and so needn't be its lowest without them, or in another method."], "members": [{"member": "n = 1", "note": "In [Ni(NH₂OH)(H₂O)₅]²⁺.", "B3LYP-D4": 2.086}, {"member": "n = 2", "note": "In [Ni(NH₂OH)₂(H₂O)₄]²⁺.", "B3LYP-D4": 2.092}, {"member": "n = 3", "note": "In [Ni(NH₂OH)₃(H₂O)₃]²⁺.", "B3LYP-D4": 2.09}]}]}